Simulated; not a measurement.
{"formula": "InGaS3", "space_group": "Cmc2_1", "property": "relaxed structure and formation energy", "method": {"name": "r²SCAN+rVV10", "program": "dft", "known_error": "On layered crystals in our tests, it missed measured formation enthalpies by 0.08 eV per atom and volumes by 1.9% on average. Its competing phases and elements may have used any of our builds. Put on one zero, their energies agreed within 0.13 meV per atom in nine of ten, but about one magnetic run in fifty ended in another state."}, "notes": ["A learned potential took the relaxation's first steps, and DFT finished it. No distortion of lower symmetry was looked for, except any that an order of spins or orbitals brings, so the crystal may be unstable against one.", "The hull is built from a list of measured and predicted phases of these elements, in the same method. Most of those were relaxed by a learned potential and then loosely by DFT, which in a few left the potential's cell as it was.", "A label such as S1 counts that element's sites, in the structure's order.", "The formation energy is relative to fcc In, α-Ga and orthorhombic S₈.", "The gap in r²SCAN+rVV10 is typically 20 to 30% too narrow, by our tests."], "structure": {"cell": {"a": 3.763, "b": 19.235, "c": 6.157}, "sites": [["In", "4a", 0, 0.1667, 0], ["Ga", "4a", 0, 0.3856, 0.0555], ["S", "4a", 0, 0.0646, 0.7064], ["S", "4a", 0, 0.2797, 0.2402], ["S", "4a", 0, 0.3969, 0.6948]], "relaxed_in": "r²SCAN+rVV10", "before_relaxation": {"source": "a calculated one from the Materials Project", "space_group": "Cmc2_1", "cell": {"a": 3.807, "b": 19.802, "c": 6.233}, "sites": [["In", "4a", 0, 0.1675, 0], ["Ga", "4a", 0, 0.3845, 0.0554], ["S", "4a", 0, 0.0667, 0.7062], ["S", "4a", 0, 0.2807, 0.2395], ["S", "4a", 0, 0.3952, 0.6945]]}}, "values": {"formation_energy_eV_per_atom": -0.803, "energy_above_hull_meV_per_atom": 0, "cohesive_energy_eV_per_atom": 3.78, "band_gap_eV": 2.25, "gap_is_direct": false, "least_direct_gap_eV": 2.38, "density_g_per_cm3": 4.18, "volume_Å3_per_atom": 22.29, "magnetic_order": "none", "dimensions_of_bonding": 2, "is_polar": true, "nearest_neighbours_Å": {"Ga–S": 2.23, "In–S": 2.54}, "neighbours": {"In": "6 S at 2.54 to 2.68 Å [InS₆ octahedron, angles 83 to 98°]", "Ga": "4 S (1 at 2.23, 2 at 2.31 and 1 at 2.33 Å) [GaS₄ tetrahedron, angles 100 to 125°]", "S1": "2 Ga at 2.31 Å (109° apart) and 1 In at 2.67 Å", "S2": "1 Ga at 2.33 Å and 3 In (1 at 2.63 and 2 at 2.68 Å)", "S3": "1 Ga at 2.23 Å and 2 In at 2.54 Å"}, "shortest_distances_of_other_pairs_Å": {"In–Ga": 3.47, "In–In": 3.76, "Ga–Ga": 3.76}, "lowest_mixture_of_other_formulas": [{"formula": "Ga2S3", "space_group": "Cc", "share_of_atoms": 0.5, "formation_energy_eV_per_atom": -0.816, "structure_is_from": "the Materials Project"}, {"formula": "In2S3", "space_group": "I4_1/amd", "share_of_atoms": 0.5, "formation_energy_eV_per_atom": -0.772, "structure_is_from": "the Materials Project"}], "energy_above_that_mixture_meV_per_atom": -9}, "measured": ["Measured on InGaS3 (P61): band gap 2.73 eV (imaging spectroscopic ellipsometry)."], "notes_on_the_results": {"notes": ["Through its 6 S, In shares edges with 2 In and 2 Ga, and corners with 4 In (In–S–In 131°) and 3 Ga. Through its 4 S, Ga shares edges with 2 In, and corners with 3 In and 2 Ga (Ga–S–Ga 109°).", "The strongest bonds, judged by their lengths, form layers, and the shortest contact between those is S–S at 3.74 Å.", "Another structure of this formula, one from the Materials Project in space group P6_1, lies 6 meV per atom above the crystal.", "No moments survive from a start with parallel spins.", "The band gap is indirect, from a point near k = (0.17, 0.5, 0) to Γ. The least direct gap lies at Γ. Here k is in the reciprocal axes of the conventional cell."]}, "run_times": {"relaxation_and_ground_state": ["r²SCAN+rVV10 single point (10 atoms, 40 k-points, spin-polarised): 9 s on 4 vCPUs (AMD EPYC 9R45).", "r²SCAN+rVV10 relaxation, 2 runs (10 atoms): 10 s (40 k-points, 7 steps) and 17 s (200 k-points, 2 steps) on 4 vCPUs.", "r²SCAN+rVV10 single point with band energies, 2 runs (10 atoms, 40 k-points): 10 s (bands at 63 k-points) and 10 s (bands at 14 k-points) on 4 vCPUs.", "Together these used 3.7 vCPU-minutes."]}}